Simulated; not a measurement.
{"formula": "BiSnS2Cl", "space_group": "C2/m", "property": "Mössbauer parameters", "of": {"nucleus": "119Sn"}, "method": {"name": "r²SCAN+rVV10", "program": "dft", "known_error": "In our tests its isomer shifts missed 27 measured ones by 0.12 mm/s on average, and its splittings were typically a quarter off, and too large for tin(II)."}, "notes": ["The parameters are for atoms at rest. Velocities are for the γ ray of 23.87 keV. The splitting has the sign of eQVzz, for the excited level's tabulated quadrupole moment Q of −132 mb (Stone, IAEA, INDC(NDS)-0833, 2021). A site's number counts its element's sites in the structure's order.", "The isomer shift is against CaSnO₃ or SnO₂, from the density at the nucleus by a straight line that is fitted to the measured shifts of 27 sites. How well it ranks similar crystals hasn't been tested.", "Spin–orbit coupling is left out, which can move the gradients at and beside Bi and Sn. In our tests it moved some heavy elements' by next to nothing, and Bi's in Bi₂Se₃ by over half.", "The remaining notes are on the crystal's structure and ground state.", "The ground state's two gaps alone don't show whether spin–orbit coupling has inverted the bands.", "Without spin–orbit coupling, the gap in r²SCAN+rVV10 of a compound of Pb, Bi or Po can be far wider than the real one, as it is in PbTe and Bi₂Te₃.", "With spin–orbit coupling a gap in r²SCAN+rVV10 is usually too narrow, unless the bands are inverted, so it needn't be nearer the real one than the gap without."], "values": {"sites": {"Sn1": {"isomer_shift_mm_per_s": 4.2, "quadrupole_splitting_mm_per_s": 0.59, "Vzz_1e21_V_per_m2": -7.13, "asymmetry": 0.04, "Vzz_axis": "towards a neighbouring S"}, "Sn2": {"isomer_shift_mm_per_s": 3.95, "quadrupole_splitting_mm_per_s": 0.43, "Vzz_1e21_V_per_m2": -5.11, "asymmetry": 0.17, "Vzz_axis": "at 15° to its shortest bond (to S)"}}, "mean_isomer_shift_mm_per_s": 4.07}, "structure": {"cell": {"a": 13.315, "b": 4.006, "c": 9.966, "beta": 92.55}, "sites": [["Bi", "4i", 0.2712, 0, 0.3085], ["Sn", "2a", 0, 0, 0], ["Sn", "2c", 0, 0, 0.5], ["S", "4i", 0.1009, 0, 0.7541], ["S", "4i", 0.3539, 0, 0.5559], ["Cl", "4i", 0.3616, 0, 0.9092]], "relaxed_in": "r²SCAN+rVV10", "starting_structure": "a calculated one, made by putting other elements into a structure from the Materials Project or the Crystallography Open Database and relaxing it with the learned potential PET-OMat"}, "ground_state": {"method": "r²SCAN+rVV10", "program": "dft", "energy_above_hull_meV_per_atom": 58, "magnetic_order": "none"}, "notes_on_the_results": {"notes": ["By Löwdin's projections, Sn1's valence shell holds 1.93 s and 1.42 p electrons, of which the p orbital along the axis of Vzz holds 0.53 electrons, and the two across it 0.44 each on average; Sn2's valence shell holds 1.90 s and 1.62 p electrons, of which the p orbital along the axis of Vzz holds 0.57 electrons, and the two across it 0.52 each on average. These counts move charge from anions to cations, so they compare only between sites with like neighbours, and to about 0.03 electron. In our tests an imbalance of under 0.2 electron followed the gradient poorly. In a few test crystals an s electron was worth about +3.6 mm/s of shift, and a p electron −0.4."]}, "run_times": {"this_property": ["r²SCAN+rVV10 single point with electric field gradients (10 atoms, 162 k-points): 5 s on 16 vCPUs (AMD EPYC).", "r²SCAN+rVV10 single point (10 atoms, 162 k-points): 13 s on 16 vCPUs (AMD EPYC).", "Together these used 4.8 vCPU-minutes."]}}